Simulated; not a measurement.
{"formula": "Cs2ZrF6", "space_group": "P-3m1", "property": "lattice thermal conductivity", "of": {"temperature_K": 600}, "method": {"name": "the phonons' Boltzmann equation with three-phonon, four-phonon and isotope scattering, and wave-like tunnelling between branches, on forces from r²SCAN", "program": "The DFT code, phono3py 4.13 and FourPhonon 1.3, with our own scripts for the force constants", "known_error": "In our tests near 300 K, some in PBEsol, crystals that were too anharmonic for this method or had imaginary modes came out at 0.3 to 4 times the measured value."}, "notes": ["Wavevectors q are in the reciprocal axes of the conventional cell.", "The remaining notes are on the crystal's structure and ground state.", "The gap of a halide in r²SCAN is typically 25 to 35% too narrow, by our tests."], "caution": "Some of these results are doubtful; see the notes after them.", "structure": {"cell": {"a": 6.4, "c": 4.977}, "sites": [["Cs", "2d", "1/3", "2/3", 0.3023], ["Zr", "1a", 0, 0, 0], ["F", "6i", 0.1521, 0.8479, 0.7771]], "relaxed_in": "r²SCAN", "starting_structure": "a measured one from the Crystallography Open Database"}, "values": {"conductivity_W_per_m_K": null}, "ground_state": {"method": "r²SCAN", "program": "dft", "energy_above_hull_meV_per_atom": 0, "magnetic_order": "none"}, "notes_on_the_results": {"notes": ["The conductivity isn't settled, since in displacements as large as thermal motion's at 600 K the cubic forces are 33.6% of the harmonic ones, and we trust force constants of the lattice at rest only up to 30%. The fitted force constants give no imaginary phonon.", "Its phonons' widths are on average 33.1% of their frequencies, counting none as over 100%, where we trust this perturbation theory only up to 8%. Without four-phonon scattering, whose calculated rates are unsure once they are so high, the mean width would be 8.9%. The solution itself came to 0.55 W/(m K), as a mean over directions. That and the figures below may be far off, and count as no values. In our tests, crystals that were too anharmonic mostly came out at 0.4 to 0.9 times their measured conductivities, but CuI at 4 times. The force constants were fitted to the forces in 100 randomly displaced supercells, with Born charges found by perturbation theory with r²SCAN.", "By direction, the solution came to 0.56 W/(m K) in the plane of a and b, and 0.53 along c.", "The heat capacity is 2.04 MJ/(m³ K). In displacements as large as classical thermal motion's, the cubic forces are 34% of the harmonic ones. The strongest bonds set that figure, which says little of a loosely held atom. Over all the modes, most of which carry little heat, the phonons' widths are on average 33.1% of their frequencies, and would be 8.9% without four-phonon scattering. Four-phonon collisions make 38% of the scattering of those that carry the heat.", "Half of the heat is carried by phonons below 38 cm⁻¹, and nine tenths below 203, in a spectrum that reaches 567 and whose widest gap runs from 245 to 452. Half is carried by free paths of over 1.9 nm, in modes that hold 1.7% of the heat capacity. Half is carried by phonons that are faster than 1.6 km/s, and half by those that live longer than 1.1 ps. These medians follow whichever modes still carry the heat, so more scattering can raise them.", "By frequency, in steps of 100 cm⁻¹ from zero, the shares of the heat are 84, 6, 3, 0, 2 and 6%. By branch, counted from the lowest at each wavevector, the first 6 carry 22, 23, 25, 3, 4 and 3%, and the other 21 together 19%.", "These are the 8 modes with the largest shares of the heat on this mesh of 1,053 wavevectors, each with its number of equivalent wavevectors, its frequency, speed and lifetime, and their joint share: branch 3 at q = (1/9, 0, 0), ×6, 21 cm⁻¹, 3.1 km/s, 5.3 ps, 6.0%; branch 1 at q = (1/9, 0, 0), ×6, 11 cm⁻¹, 1.6 km/s, 8.7 ps, 2.7%; branch 3 at q = (0, 1/9, 1/13), ×6, 27 cm⁻¹, 3.1 km/s, 2.3 ps, 2.1%; branch 3 at q = (1/9, 0, 1/13), ×6, 25 cm⁻¹, 2.8 km/s, 2.6 ps, 2.0%; branch 3 at q = (0, 0, 1/13), ×2, 14 cm⁻¹, 2.6 km/s, 8.9 ps, 1.9%; branch 2 at q = (1/9, 0, 0), ×6, 12 cm⁻¹, 1.8 km/s, 4.8 ps, 1.8%; branch 1 at q = (1/9, 0, 1/13), ×6, 13 cm⁻¹, 1.7 km/s, 6.1 ps, 1.6%; branch 3 at q = (1/9, 1/9, 1/13), ×12, 38 cm⁻¹, 2.8 km/s, 1.3 ps, 1.5%. The modes nearest Γ also stand for the longer waves that the mesh misses, so their shares, and those of the lowest frequencies, depend on the mesh. The four-phonon rates are sampled at random, so the lifetime and share of a mode that is scattered mostly that way can be far off.", "It would be 47% higher without four-phonon scattering, the same with one isotope of each element, and the same by relaxation times. Tunnelling between modes gives 60% of it, or 0.33 W/(m K), which is left out of the shares of the heat above. Our own correction for the longest sound waves, which phono3py's mesh samples poorly, gives 4% of the conductivity. In grains of 100 nm, whose walls scatter every phonon, it is 0.54 W/(m K), or 98% as much. That includes 0.33 W/(m K) of tunnelling, which was calculated again with the walls' scattering added to the modes' widths. Of the heat in those grains, tunnelling aside, half is carried below 40 cm⁻¹ and nine tenths below 216, and the lowest three branches carry 70%. With tunnelling, the conductivity within such a grain is 0.55 W/(m K) along a, 0.55 along b and 0.52 along c. Tunnelling isn't calculated again for the mean values without four-phonon scattering and with one isotope of each element, but is held at 0.33 W/(m K).", "By the fitted force constants, the lowest optical mode at Γ is 57 cm⁻¹, moving the atoms mostly along c, with 100% of its kinetic energy on Cs; and the lowest mode of the waves that double the cell, at M, is 40 cm⁻¹, moving the atoms mostly perpendicular to c, with 46% of its kinetic energy on Cs, 28% on F and 26% on Zr. A mode can be low because its atoms are heavy, so these shares needn't show which atom is held most loosely.", "At 600 K its phonons are strongly damped. Heat then also shifts their frequencies, which is left out, and can change the value by a third or more.", "A separate calculation of its harmonic spectrum, by frozen waves, found no imaginary mode at its own wavevectors.", "The remaining notes are on the crystal's structure and ground state.", "Learned potentials relaxed some other structures of this formula and put them higher, and DFT didn't calculate them, so one may still be lower."]}, "run_times": {"this_property": ["Drawing of randomly displaced supercells: 2 s on 4 vCPUs (AMD EPYC).", "r²SCAN single point, 102 runs: from 6 s (27 atoms, 4 k-points) to 21 s (45 atoms, 6 k-points) on 4 vCPUs (AMD EPYC), summing to 21 min.", "r²SCAN single point, 2 runs (45 atoms, 9 k-points): 8 to 11 s each on 16 vCPUs (AMD EPYC).", "r²SCAN DFPT permittivity and Born charges with their ground state (9 atoms, 60 k-points, further k-points of its own for the field's response): 12 s on 4 vCPUs (AMD EPYC).", "phono3py and FourPhonon, phonon Boltzmann transport with three-phonon scattering and randomly sampled four-phonon processes, after a fit of force constants to given forces (9 atoms, 1,053 three-phonon q-points): 4.1 min on 16 vCPUs (AMD EPYC).", "Together these used 2.6 vCPU-hours."]}}